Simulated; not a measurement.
{"formula": "Mg3NF3", "space_group": "Pm-3m", "property": "surface energy and band edges", "of": {"face": "(2 1 0)", "terminations": ["Mg2NF, with MgF2 at 0.94 Å beneath it as cut", "MgF2, with Mg2NF at 0.94 Å beneath it as cut"]}, "method": {"name": "r²SCAN on a slab, with HSE06 for the band edges that are marked so", "program": "dft", "known_error": "In our tests on ten faces, ionisation energies were on average 0.4 eV off in HSE06 and 0.8 in r²SCAN, and up to 1.1 and 1.7 too low (MgO), and seven faces' affinities 0.3 and 0.4 eV off on average, and up to 0.9 and 1.2; the surface energy is untested."}, "notes": ["The band edges are the crystal's own, and leave out the face's states in the gap, which either side may hold.", "The cut breaks 15.2 Mg–F (2.10 Å) and 7.6 Mg–N (2.10 Å) bonds per nm², for the two new faces together.", "The slab's two sides differ, so its energy and stress are their means, and any pair of numbers is in the order of the terminations.", "The slab is bare and stoichiometric. A learned potential (PET-OMat) chose its cut and starting positions, from which r²SCAN relaxed it, with its middle held. A reconstruction may have been missed.", "The remaining notes are on the crystal's structure and ground state.", "The gap in r²SCAN is typically 20 to 30% too narrow, by our tests."], "caution": "Some of these results are doubtful; see the notes after them.", "values": {"mean_surface_energy_J_per_m2": 1.4, "ionisation_energy_eV": [5.18, 5.89], "electron_affinity_eV": [0.71, 1.42], "ionisation_energy_hse06_eV": [5.76, 6.59], "electron_affinity_hse06_eV": [0.4, 1.23], "filled_surface_states_above_valence_top_eV": 1.25, "empty_surface_states_below_conduction_bottom_eV": 1.41, "mean_tensile_surface_stress_averaged_over_directions_N_per_m": 1.1, "outer_atoms_move_out_from_slab_middle_A": [{"Mg": {"least": -0.16, "greatest": 0.06}, "F": 0.11, "N": -0.03}, {"Mg": 0.47, "F": {"least": 0.08, "greatest": 0.75}}]}, "structure": {"cell": {"a": 4.205}, "sites": [["Mg", "3c", 0, 0.5, 0.5], ["N", "1b", 0.5, 0.5, 0.5], ["F", "3d", 0.5, 0, 0]], "relaxed_in": "r²SCAN", "starting_structure": "a measured one from the Crystallography Open Database", "slab": {"atoms": 63, "thickness_A": 16.9, "surface_cell": {"a": 4.21, "b": 9.4, "gamma": 90.0}}}, "ground_state": {"method": "r²SCAN", "program": "dft", "energy_above_hull_meV_per_atom": 0, "magnetic_order": "none"}, "notes_on_the_results": {"notes": ["Relaxing moves F atoms by up to 2.2 Å, so the values are of a face that has rearranged, and may no longer end as it was cut.", "Another cut of this face gives 1.47 J/m²."]}, "run_times": {"this_property": ["The learned potential PET-OMat, first guess at the structure, which DFT may not use (7 atoms): 8 s on 4 vCPUs (Intel Xeon).", "The learned potential PET-OMat, screening and relaxations of candidate slabs, 3 runs (at most 128 atoms): from 30 s (1 face) to 3.4 min (7 faces) on 16 vCPUs, summing to 5.2 min.", "r²SCAN single point, 13 runs: from 2 s (7 atoms, 150 k-points) to 77 s (42 atoms, 20 k-points, cell with vacuum) on 4 vCPUs, summing to 6.0 min.", "r²SCAN single point, 5 runs (cell with vacuum): from 23 s (63 atoms, 15 k-points) to 62 s (126 atoms, 9 k-points) on 16 vCPUs (AMD EPYC), summing to 2.9 min.", "r²SCAN relaxation in a fixed cell (28 atoms, 16 k-points, cell with vacuum, 5 steps): 12 s on 4 vCPUs (AMD EPYC 9R45).", "r²SCAN relaxation in a fixed cell, 7 runs (cell with vacuum): from 11 s (28 atoms, 12 k-points, 5 steps) to 52 s (84 atoms, 4 k-points, 7 steps) on 16 vCPUs (AMD EPYC), summing to 3.1 min.", "r²SCAN single point with band energies, 4 runs (cell with vacuum): from 17 s (42 atoms, 25 k-points, bands at 23 k-points) to 2.2 min (126 atoms, 9 k-points, bands at 14 k-points) on 16 vCPUs (AMD EPYC), summing to 4.1 min.", "r²SCAN single point with band energies (7 atoms, 5×5×5 k-mesh, bands at 1 k-point): 6 s on 4 vCPUs (AMD EPYC).", "HSE06 single point with band energies (7 atoms, 5×5×5 k-mesh, bands at 2 k-points): 9 s on 16 vCPUs (AMD EPYC).", "HSE06 single point, 3 runs (cell with vacuum): from 38 s (28 atoms, 9 k-points) to 4.3 min (42 atoms, 6 k-points) on 16 vCPUs (AMD EPYC), summing to 6.5 min.", "HSE06 single point (84 atoms, 4 k-points, cell with vacuum): 25 min on 32 vCPUs (AMD EPYC).", "Together these used 20 vCPU-hours.", "These runs were for 4 cuts of its faces together."]}}